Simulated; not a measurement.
{"formula": "Cs2KAmCl6", "space_group": "Fm-3m", "property": "orbital make-up of the electronic states", "method": {"name": "r²SCAN+rVV10, with Löwdin's projections of the states", "program": "our DFT code", "known_error": "In our tests on 61 crystals, our DFT code and VASP agreed within 0.05 eV on a centre and 1 point on a share nine times in ten, but another choice of orbitals often changes a share by 10 to 60% of itself, and typically moves a centre by 0.1 eV, or by 0.3 for an early metal's d and 0.7 for a metal's p."}, "notes": ["Our DFT code projects the states on free atoms' orbitals, made orthogonal by Löwdin's method, and our own script averages over energy, so counts and shares are approximate.", "A shell's centre is the mean energy of the middle 80% of its filled states, over all its element's atoms, and its marks are the means around their 10% and 90% points. Its count includes its share of the bonds, so a formally empty shell has one too.", "Energies are from the valence-band top, and states are counted down to −12 eV, or −17 for Cs 5p, K 3p, Am 6d and Cl 3p. A shell may have gaps between its marks, so its centre is a mean and needn't be a level. Weight in a distant band can pull a mark far out, and the centre too.", "In reality the 5f states of Am are much changed by spin–orbit coupling and by correlation, which are left out, so their figures are only a rough guide.", "The shares of the highest filled and the lowest empty state are means over any states that are degenerate with them. Those within 0.3 eV can differ, since a flatter band nearby can outweigh that state.", "The rest of the states lies in shells that aren't named, such as most elements' outer s, or in no orbital, as between the atoms. Most metals' empty p shells aren't projected on, so their neighbours' counts and shares take in part of that weight.", "The empty d shell of Cs isn't projected on, so the other atoms' shares take in part of that weight.", "The d shell of Am is wide enough to take in part of the neighbours' states, so its weight in the filled states can be too high.", "These states are calculated without spin–orbit coupling, which would split Cs 5p.", "The remaining notes are on the crystal's structure and ground state.", "Nearly all the compounds of Am from which the hull is built are copies of like elements' compounds, so a missing competing phase is likelier than usual.", "A partly filled 5f shell has several states in r²SCAN, and a calculation can end in one that is up to 0.1 eV per atom above the lowest, with another gap and another ranking of the magnetic orders. In our tests against measurement, r²SCAN bound trivalent americium too weakly, by about 0.8 eV for each Am atom, and tetravalent by 0.4. So it can make americium divalent where it really isn't.", "The ground state's moments on americium are the spins alone, without the orbital moments that spin–orbit coupling brings. In trivalent americium, the usual kind, the orbital moment cancels the spin, so americium may really have no moment.", "r²SCAN puts the filled 5f levels of americium too high and the empty ones too low, so the real gap may be much wider than r²SCAN's, as it was by 1.5 to 2 eV in our tests of three dioxides.", "With spin–orbit coupling a gap in r²SCAN+rVV10 is usually too narrow, so it needn't be nearer the real one than the gap without.", "r²SCAN+rVV10 can choose the wrong magnetic order, or give one to a crystal that really has none."], "caution": "The crystal's structure or ground state is in some doubt; see the notes after the results.", "structure": {"cell": {"a": 11.209}, "sites": [["Cs", "8c", 0.25, 0.25, 0.25], ["K", "4a", 0, 0, 0], ["Am", "4b", 0.5, 0.5, 0.5], ["Cl", "24e", 0.2605, 0, 0]], "relaxed_in": "r²SCAN+rVV10", "starting_structure": "a guess, made by putting other elements into another crystal's structure, with its cell estimated from like compounds, by learned potentials and a fit to DFT's volumes"}, "values": {"filled_shells": {"Cs 5p": {"electrons_per_atom": 6.0, "centre_eV": -7.89, "lower_mark_eV": -7.9, "upper_mark_eV": -7.9}, "K 3p": {"electrons_per_atom": 6.0, "centre_eV": -12.31, "lower_mark_eV": -12.5, "upper_mark_eV": -12.3}, "Am 6d": {"electrons_per_atom": 1.9, "centre_eV": null, "lower_mark_eV": null, "upper_mark_eV": -2.9}, "Am 5f": {"electrons_per_atom": 6.3, "centre_eV": -0.63, "lower_mark_eV": -2.4, "upper_mark_eV": 0.0}, "Cl 3p": {"electrons_per_atom": 5.6, "centre_eV": -2.63, "lower_mark_eV": -3.4, "upper_mark_eV": -2.0}}, "shares_within_0.3_eV_of_the_valence_band_top_percent": {"Am 5f": 83, "Cl 3p": 15, "the rest": 1}, "shares_within_0.3_eV_of_the_conduction_band_bottom_percent": {"Am 5f": 87, "Cl 3p": 12, "the rest": 2}, "shares_of_the_highest_filled_state_percent": {"Am 5f": 80, "Cl 3p": 19, "the rest": 1}, "shares_of_the_lowest_empty_state_percent": {"Am 5f": 89, "Cl 3p": 8, "the rest": 2}, "other_spins_edge_below_the_valence_band_top_eV": 1.81, "other_spins_edge_above_the_conduction_band_bottom_eV": 2.56, "top_and_bottom_have_opposite_spins": false}, "ground_state": {"method": "r²SCAN+rVV10", "program": "our DFT code", "energy_above_hull_meV_per_atom": 30, "magnetic_order": "ferromagnetic", "kind_of_order_is_decided_in_this_method": false}, "notes_on_the_results": {"notes": ["Part of Am 6d lies far down, among the s bands, which pull its lower mark down to −14.9 eV, and can pull its centre too, which comes out at −5.84 eV, so neither is given as a value.", "The highest energy at which Cs 5p holds most of the states is −7.84 eV, and the next band begins 3.70 eV above that. The highest energy at which K 3p holds most of the states is −12.24 eV, and the next band begins 4.25 eV above that.", "The remaining notes are on the crystal's structure and ground state.", "The magnetic order is undecided, since the lowest states are too close to rank with confidence.", "A distortion to a lower symmetry strains the crystal by up to 1.5%, which is averaged out in the structure that is given."]}, "run_times": {"this_property": ["Our DFT code, r²SCAN+rVV10 single point with density of states (10 atoms, 5×5×5 k-mesh, 9×9×9 k-mesh for the density of states, spin-polarised): 53 s on 16 vCPUs (Intel Xeon)."]}}